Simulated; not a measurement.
{"formula": "Bi", "space_group": "R-3m", "property": "dilute substitutional solute", "of": {"solute": "Ni"}, "method": {"name": "r²SCAN+rVV10 supercell, relaxed in a fixed cell and corrected for its strain", "program": "dft", "known_error": "In pure non-magnetic metals, plain r²SCAN missed 22 measured heats of solution by 0.13 eV on average and up to 0.5, 32 changes of volume by 0.6 Å³ and up to 3.8, with transition metals' the worst, and 18 bindings with a vacancy by 0.07 eV and up to 0.2, and all three heats at saturation were 0.3 to 0.7 eV too high."}, "notes": ["One atom of Ni took the place of one of Bi in a supercell of 50 atoms that repeats every 12.0 Å, and the atoms were relaxed in the fixed cell.", "No site between the atoms was calculated. Each relaxation kept its starting symmetry, so a lower form with less would have been missed. Zero-point motion and the entropy of vibrations are left out.", "The values leave out spin–orbit coupling."], "values": {"replaces": "Bi", "heat_of_solution_from_its_element_eV": 1.77, "heat_of_solution_at_saturation_eV": 1.77, "change_of_volume_Å3_per_solute_atom": -33.6}, "structure": {"cell": {"a": 4.52, "c": 12.042}, "sites": [["Bi", "6c", 0, 0, 0.2336]], "relaxed_in": "r²SCAN+rVV10", "starting_structure": "a measured one from the Crystallography Open Database"}, "ground_state": {"method": "r²SCAN+rVV10", "program": "dft", "energy_above_hull_meV_per_atom": 0, "magnetic_order": "none"}, "notes_on_the_results": {"notes": ["Its heat of solution is 1.77 eV, counted from ferromagnetic fcc Ni (space group Fm-3m). At saturation the heat is 1.77 eV, with a chemical potential, counted from the element at 0 K, of −0.01 eV for Ni, in equilibrium with solid NiBi₂ (structure by analogy). That heat depends on how stable solid NiBi₂ really is, for which only a predicted structure was used. The higher that is, the less dissolves.", "Relaxing moves the nearest atoms: 6 Bi by 0.36 to 0.57 Å inwards. By the cell's stress and the host's bulk modulus, each atom of Ni would shrink the crystal by 33.6 Å³, or 95% of a mean atom's volume. For the fixed cell's strain, 0.06 eV has been taken off its energy there. For so large a misfit, larger cells changed the heats by up to 0.2 eV in our tests. The Ni has next to no moment."]}, "run_times": {"this_property": ["Choice of a supercell: 4 s on 16 vCPUs (AMD EPYC).", "r²SCAN+rVV10 single point, 3 runs (2 atoms, 3,125 k-points): 7 to 12 s each on 4 vCPUs (AMD EPYC), summing to 29 s.", "r²SCAN+rVV10 single point, 2 runs (50 atoms): 2.6 min (5×5×5 k-mesh) and 3.6 min (3×3×3 k-mesh, spin-polarised) on 16 vCPUs (AMD EPYC).", "r²SCAN+rVV10 relaxation in a fixed cell, 4 runs (50 atoms, 3×3×3 k-mesh): from 2.4 min (5 steps) to 8.9 min (spin-polarised, 13 steps) on 16 vCPUs (AMD EPYC), summing to 22 min.", "Together these used 7.6 vCPU-hours.", "Its runs, timed or not, include those on the perfect crystal, but not any shared ones behind its elements' energies and its competing phases."]}}